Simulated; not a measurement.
{"formula": "PtAu7Zn4", "space_group": "P-1", "property": "plasma frequency and Fermi velocity", "method": {"name": "r²SCAN", "program": "The DFT code and BoltzTraP2 26.3.1", "known_error": "In our tests on 28 metals, its plasma frequencies missed the measured ones by 13% in the median and were mostly too high, most of all in the magnets Fe and FeSn, at 1.7 and 2.6 times the measured."}, "notes": ["BoltzTraP2 interpolated the bands from 4106 irreducible k-points. The sums over the Fermi surface are at 300 K, without spin–orbit coupling. The plasma frequency is Drude's, unscreened. All electrons are taken to have one mean free path λ, which isn't calculated. Correlations that make electrons heavier are left out."], "structure": {"cell": {"a": 5.475, "b": 6.387, "c": 6.88, "alpha": 115.07, "beta": 95.96, "gamma": 104.07}, "sites": [["Pt", "1a", 0, 0, 0], ["Au", "1d", 0.5, 0, 0], ["Au", "2i", 0.121, 0.3042, 0.4606], ["Au", "2i", 0.267, 0.87, 0.3128], ["Au", "2i", 0.4202, 0.4532, 0.1948], ["Zn", "2i", 0.0961, 0.5892, 0.8534], ["Zn", "2i", 0.247, 0.1346, 0.7407]], "relaxed_in": "r²SCAN", "starting_structure": "a calculated one from the Alexandria database"}, "values": {"plasma_frequency_eV": 5.15, "rms_fermi_velocity_1e5_m_per_s": 7.74, "resistivity_times_mean_free_path_1e-16_ohm_m2": 15.4, "lowest_plasma_frequency_eV": 4.38, "highest_plasma_frequency_eV": 5.59, "resistivity_times_mean_free_path_along_best_axis_1e-16_ohm_m2": 12.8, "resistivity_times_mean_free_path_along_worst_axis_1e-16_ohm_m2": 20.1}, "ground_state": {"method": "r²SCAN", "program": "dft", "energy_above_hull_meV_per_atom": 59, "magnetic_order": "none"}, "notes_on_the_results": {"notes": ["The plasma frequency is 5.59 eV at 21° from the normal to the ac plane, 5.38 at 7° from c and 4.38 at 8° from the normal to the bc plane, with a root mean square of 5.15. On their own k-mesh, these sums have 0.29 states per eV and atom at the Fermi level.", "The resistivity times λ is 12.8 × 10⁻¹⁶ Ω m² at 20° from b, 14.9 at 10° from c and 20.1 at 10° from the normal to the bc plane, with a harmonic mean of 15.4."]}, "run_times": {"this_property": ["r²SCAN single point with band energies, 12 runs (12 atoms, 240 k-points): from 26 s (bands at 211 k-points) to 60 s (bands at 761 k-points) on 16 vCPUs (Intel Xeon), summing to 8.8 min.", "BoltzTraP2, band interpolation and Boltzmann transport, 3 runs (12 atoms): from 7 s (5 bands, 211 irreducible k-points) to 14 s (5 bands, 1,522 irreducible k-points) on 4 vCPUs (Intel Xeon), summing to 30 s.", "BoltzTraP2, band interpolation and Boltzmann transport (12 atoms, 6 bands, 4,106 irreducible k-points): 41 s on 32 vCPUs (Intel Xeon).", "Together these used 2.8 vCPU-hours."]}}